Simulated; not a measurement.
{"formula": "Ba2NdCu2NbO8", "space_group": "P4/mmm", "property": "Raman spectrum", "method": {"name": "harmonic modes at Γ, from force constants by displacements in r²SCAN", "program": "Our DFT code, with our own scripts for the modes and their symmetries", "known_error": "In our tests on 11 magnets with a gap, ten of them with a U, half of 62 measured Raman lines were met within 1.2%, and nine in ten within 3.8%."}, "notes": ["Only a few kinds of bond are examined in naming a mode's motion, so it may also stretch others.", "Scattering by magnons is left out.", "Our tests of these vibrations against measurement had no crystal with a partly filled 4f shell in the core.", "The remaining notes are on the crystal's structure and ground state.", "Nd is calculated as trivalent, with its 4f electrons held in the core, so their moment and levels are left out. Its PAW file is pslibrary's, regenerated with an added f projector that was set by agreement with VASP.", "r²SCAN can choose the wrong magnetic order, or give one to a crystal that really has none."], "caution": "Some of these results are doubtful; see the notes after them.", "values": {"lines_allowed_by_symmetry": 10, "strongest_line_cm-1": null, "strongest_line_percent_of_area": null, "strongest_line_efficiency_1e-9_per_cm_per_sr": null, "total_efficiency_1e-9_per_cm_per_sr": null, "lines": [{"frequency_cm-1": 76, "symmetry": "Eg", "kinetic_energy_and_motion": "Ba 90%"}, {"frequency_cm-1": 132, "symmetry": "A1g", "kinetic_energy_and_motion": "Ba 76%, Cu 21%"}, {"frequency_cm-1": 137, "symmetry": "A1g", "kinetic_energy_and_motion": "Cu 76%, Ba 23%"}, {"frequency_cm-1": 140, "symmetry": "Eg", "kinetic_energy_and_motion": "Cu 71%, O 20%"}, {"frequency_cm-1": 295, "symmetry": "Eg", "kinetic_energy_and_motion": "O 99%"}, {"frequency_cm-1": 325, "symmetry": "B1g", "kinetic_energy_and_motion": "O 100%"}, {"frequency_cm-1": 361, "symmetry": "Eg", "kinetic_energy_and_motion": "O 87%"}, {"frequency_cm-1": 427, "symmetry": "A1g", "kinetic_energy_and_motion": "O 97%"}, {"frequency_cm-1": 487, "symmetry": "Eg", "kinetic_energy_and_motion": "O 92%; stretches Cu–O"}, {"frequency_cm-1": 665, "symmetry": "A1g", "kinetic_energy_and_motion": "O 99%; stretches Nb–O and Cu–O"}], "optical_modes_by_where_symmetry_allows_them": {"Raman": "4A1g + B1g + 5Eg", "infrared": "6A2u + 8Eu", "neither Raman nor infrared": "2B2u"}}, "structure": {"cell": {"a": 3.962, "c": 11.982}, "sites": [["Ba", "2g", 0, 0, 0.3049], ["Nd", "1a", 0, 0, 0], ["Cu", "2h", 0.5, 0.5, 0.1406], ["Nb", "1d", 0.5, 0.5, 0.5], ["O", "2e", 0, 0.5, 0.5], ["O", "2h", 0.5, 0.5, 0.3363], ["O", "4i", 0, 0.5, 0.1268]], "relaxed_in": "r²SCAN", "starting_structure": "a calculated one from the Materials Project"}, "ground_state": {"method": "r²SCAN", "program": "our DFT code", "energy_above_hull_meV_per_atom": 0, "magnetic_order_without_4f_moments": "antiferromagnetic"}, "notes_on_the_results": {"notes": ["The lines' areas aren't calculated. Our DFT code gives a magnet's only in a GGA, and in PBEsol without a U this one has no gap, or almost none.", "The lowest frequency is too near zero to tell whether the crystal would distort, since for such a vibration a real one under 57 cm⁻¹ can't be told from an imaginary one.", "An imaginary mode, Eu at 28i cm⁻¹, isn't Raman-active, and so isn't among the lines.", "Its harmonic spectrum, by frozen waves, has a mode of 116i cm⁻¹ at A, so the crystal may distort at 0 K, and all of this is for the undistorted structure.", "The remaining notes are on the crystal's structure and ground state.", "Without a U, the gap in r²SCAN of a compound with moments on an open d shell can be several times too narrow."]}, "run_times": {"this_property": ["Our DFT code, r²SCAN finite-difference Γ-point phonons with their ground state, 2 runs (28 atoms, spin-polarised): 35 min (64 k-points) and 75 min (294 k-points) on 16 vCPUs (Intel Xeon).", "Our DFT code, PBEsol single point (28 atoms, 32 k-points, spin-polarised): 19 s on 4 vCPUs (Intel Xeon).", "Together these used 29 vCPU-hours."]}}